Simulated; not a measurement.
{"formula": "Rb2SnBr2Cl4", "space_group": "I4/mmm", "property": "relaxed structure and formation energy", "method": {"name": "r²SCAN+rVV10", "program": "dft"}, "notes": ["A learned potential took the relaxation's first steps, and DFT finished it. No distortion of lower symmetry was looked for, except any that an order of spins or orbitals brings, so the crystal may be unstable against one.", "The values with spin–orbit coupling rest on a further run, with no atom moved. All the others leave it out.", "The hull is built from a list of measured and predicted phases of these elements, in the same method. Most of those were relaxed by a learned potential and then loosely by DFT, which in a few left the potential's cell as it was.", "The formation energy is relative to bcc Rb, grey Sn, solid Br₂ and Cl₂ molecules.", "Our list of phases has no other structure of this formula, so none was compared.", "The gap of a halide in r²SCAN+rVV10 is typically 25 to 35% too narrow, by our tests."], "values": {"formation_energy_eV_per_atom": -1.684, "energy_above_hull_meV_per_atom": 5, "cohesive_energy_eV_per_atom": 3.17, "band_gap_eV": 2.3, "gap_is_direct": true, "least_direct_gap_eV": 2.3, "density_g_per_cm3": 3.68, "volume_Å3_per_atom": 29.68, "magnetic_order": "none", "formation_energy_with_spin_orbit_eV_per_atom": -1.681, "band_gap_with_spin_orbit_eV": 2.2, "least_direct_gap_with_spin_orbit_eV": 2.2, "dimensions_of_bonding": 3, "is_polar": false, "nearest_neighbours_Å": {"Sn–Cl": 2.45, "Sn–Br": 2.6, "Rb–Br": 3.61}, "neighbours": {"Rb": "4 Br at 3.61 Å and 8 Cl at 3.62 Å [RbBr₄Cl₈ cuboctahedron]", "Sn": "4 Cl at 2.45 Å and 2 Br at 2.60 Å [SnCl₄Br₂ octahedron]", "Br": "1 Sn at 2.60 Å and 4 Rb at 3.61 Å", "Cl": "1 Sn at 2.45 Å and 4 Rb at 3.62 Å"}, "lowest_mixture_of_other_formulas": [{"formula": "Rb2SnCl6", "space_group": "Fm-3m", "share_of_atoms": 0.667, "formation_energy_eV_per_atom": -1.834, "structure_is_from": "the Materials Project"}, {"formula": "Rb2SnBr6", "space_group": "Fm-3m", "share_of_atoms": 0.333, "formation_energy_eV_per_atom": -1.399, "structure_is_from": "the Materials Project"}], "energy_above_that_mixture_meV_per_atom": 5}, "structure": {"cell": {"a": 7.228, "c": 10.226}, "sites": [["Rb", "4d", 0, 0.5, 0.25], ["Sn", "2a", 0, 0, 0], ["Br", "4e", 0, 0, 0.2538], ["Cl", "8h", 0.2399, 0.2399, 0]], "relaxed_in": "r²SCAN+rVV10", "before_relaxation": {"source": "a calculated one from the Alexandria database", "space_group": "I4/mmm", "cell": {"a": 7.533, "c": 10.556}, "sites": [["Rb", "4d", 0, 0.5, 0.25], ["Sn", "2a", 0, 0, 0], ["Br", "4e", 0, 0, 0.2493], ["Cl", "8h", 0.2329, 0.2329, 0]]}}, "notes_on_the_results": {"notes": ["No moments survive from a start with parallel spins.", "The band gap is direct, at Γ."], "on_the_method": {"known_error": "On compounds with a large volume per atom in our tests, it missed measured formation enthalpies by 0.06 eV per atom and volumes by 1.7% on average. Its competing phases and elements may have used any of our builds. Put on one zero, their energies agreed within 0.13 meV per atom in nine of ten, but about one magnetic run in fifty ended in another state."}}, "run_times": {"relaxation_and_ground_state": ["The learned potential PET-MAD, first guess at the structure, which DFT may not use (9 atoms): 18 s on 4 vCPUs (AMD EPYC).", "r²SCAN+rVV10 single point, 3 runs (9 atoms): from 9 s (3×3×3 k-mesh) to 16 s (45 k-points, spin-polarised) on 4 vCPUs (Intel Xeon), summing to 37 s.", "r²SCAN+rVV10 relaxation (9 atoms, 45 k-points, 5 steps): 18 s on 4 vCPUs (Intel Xeon).", "r²SCAN+rVV10 single point with band energies, 2 runs (9 atoms, 75 k-points): 16 s (bands at 3 k-points) and 18 s (bands at 42 k-points) on 4 vCPUs (Intel Xeon).", "r²SCAN+rVV10+SOC single point with band energies (9 atoms, 3×3×3 k-mesh, bands at 9 k-points): 4 s on 16 vCPUs (AMD EPYC).", "Together these used 8.2 vCPU-minutes."]}}